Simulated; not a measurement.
{"formula": "AgMo6S8", "space_group": "R-3", "property": "relaxed structure and formation energy", "method": {"name": "r²SCAN", "program": "dft", "known_error": "On compounds other than oxides and halides in our tests, it missed measured formation enthalpies by 0.06 eV per atom and volumes by 1.6% on average. Its competing phases and elements may have used any of our builds. Put on one zero, their energies agreed within 0.13 meV per atom in nine of ten, but about one magnetic run in fifty ended in another state."}, "notes": ["A learned potential took the relaxation's first steps, and DFT finished it. No distortion of lower symmetry was looked for, except any that an order of spins or orbitals brings, so the crystal may be unstable against one.", "The hull is built from a list of measured and predicted phases of these elements, in the same method. Most of those were relaxed by a learned potential and then loosely by DFT, which in a few left the potential's cell as it was.", "In our tests the cohesive energies of 22 transition metals missed by 0.4 eV per atom on average, and a compound carries its elements' errors in proportion.", "The states at the Fermi level are averaged over about 0.1 eV.", "A label such as S1 counts that element's sites, in the structure's order.", "The formation energy is relative to fcc Ag, bcc Mo and orthorhombic S₈.", "Our list of phases has no other structure of this formula, so none was compared."], "structure": {"cell": {"a": 9.368, "c": 10.828}, "sites": [["Ag", "3a", 0, 0, 0], ["Mo", "18f", 0.0136, 0.1729, 0.3929], ["S", "6c", 0, 0, 0.2223], ["S", "18f", 0.0192, 0.3821, 0.2514]], "relaxed_in": "r²SCAN", "before_relaxation": {"source": "a calculated one from the Materials Project", "space_group": "R-3", "cell": {"a": 9.41, "c": 10.904}, "sites": [["Ag", "3a", 0, 0, 0], ["Mo", "18f", 0.0153, 0.1764, 0.3921], ["S", "6c", 0, 0, 0.2238], ["S", "18f", 0.0193, 0.3845, 0.2515]]}}, "values": {"formation_energy_eV_per_atom": -0.75, "energy_above_hull_meV_per_atom": 31, "cohesive_energy_eV_per_atom": 4.77, "band_gap_eV": 0.0, "states_at_fermi_level_per_eV_per_atom": 0.53, "unenhanced_sommerfeld_coefficient_mJ_per_K2_per_mol_of_atoms": 1.24, "density_g_per_cm3": 5.69, "volume_Å3_per_atom": 18.29, "magnetic_order": "none", "dimensions_of_bonding": 3, "is_polar": false, "nearest_neighbours_Å": {"Ag–S": 2.41, "Mo–S": 2.42}, "neighbours": {"Ag": "8 S (2 at 2.41 and 6 at 3.22 Å, the nearest two 180° apart)", "Mo": "5 S at 2.42 to 2.48 Å and 5 Mo (2 at 2.70, 2 at 2.79 and 1 at 3.21 Å)", "S1": "1 Ag at 2.41 Å and 3 Mo at 2.42 Å", "S2": "4 Mo (2 at 2.43, 1 at 2.47 and 1 at 2.48 Å) and 1 Ag at 3.22 Å"}, "lowest_mixture_of_other_formulas": [{"formula": "MoS2", "space_group": "P6_3/mmc", "share_of_atoms": 0.8, "formation_energy_eV_per_atom": -0.977, "structure_is_from": "the Materials Project"}, {"formula": "Mo", "share_of_atoms": 0.133}, {"formula": "Ag", "share_of_atoms": 0.067}], "energy_above_that_mixture_meV_per_atom": 31}, "measured": ["Measured: Sommerfeld coefficient 2.73 mJ/(K²·mol of atoms) (Chevrel phase, single crystal, normal state at 60 kOe, extrapolated to 0 K, thermal relaxation calorimetry).", "Measured: band gap 0 eV (Chevrel, a metal, no gap)."], "notes_on_the_results": {"notes": ["Through its 8 S, Ag shares edges with 6 Mo, and corners with 18 Mo. Through its 5 S, Mo shares edges with 1 Ag and 5 Mo, and corners with 3 Ag and 4 Mo (Mo–S–Mo 128 to 135°).", "The relaxed crystal is itself among the listed phases, one from the Materials Project, and the Materials Project or the COD lists a sample in its space group.", "No lower state came from starting with parallel or opposed spins."]}, "run_times": {"relaxation_and_ground_state": ["r²SCAN single point, 2 runs (15 atoms): 8 s (54 k-points, spin-polarised) and 10 s (128 k-points, light settings) on 4 vCPUs (AMD EPYC).", "r²SCAN single point, 9 runs: from 8 s (15 atoms, 324 k-points) to 24 s (15 atoms, 128 k-points, spin-polarised, light settings) on 16 vCPUs, summing to 2.0 min.", "r²SCAN relaxation (15 atoms, 128 k-points, 7 steps): 11 s on 16 vCPUs (AMD EPYC).", "r²SCAN single point with band energies (15 atoms, 196 k-points, bands at 148 k-points): 14 s on 16 vCPUs (AMD EPYC).", "Together these used 39 vCPU-minutes."]}}